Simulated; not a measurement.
{"formula": "Y5InGa2", "space_group": "I4/mcm", "property": "magnetic moments under pressure", "method": {"name": "r²SCAN, from cells of slightly less and more volume with the shape and atoms relaxed, at 0 K", "program": "dft", "known_error": "In our tests of r²SCAN on three strongly magnetic metals, the net moment's fall with pressure was within 12% of the measured one in two of them, but three times too small in YFe₂, and in 29 crystals whose d ln m/d ln V was 1 or more, another meta-GGA found no magnetic order in half, and typically differed by a factor of two in the rest."}, "caution": "The crystal's structure or ground state is in some doubt; see the notes after the results.", "structure": {"cell": {"a": 7.771, "c": 14.323}, "sites": [["Y", "4c", 0, 0, 0], ["Y", "16l", 0.168, 0.668, 0.1424], ["In", "4a", 0, 0, 0.25], ["Ga", "8h", 0.3767, 0.8767, 0]], "relaxed_in": "r²SCAN", "starting_structure": "a calculated one from the Alexandria database"}, "values": {"log_moment_slope_with_log_volume": 0.74, "hydrostatic_bulk_modulus_GPa": 60.2}, "ground_state": {"method": "r²SCAN", "program": "dft", "energy_above_hull_meV_per_atom": 0, "magnetic_order": "ferromagnetic", "kind_of_order_is_decided_in_this_method": false}, "notes_on_the_results": {"notes": ["With 2% less and more volume (steps of 0.02 in ln V), and the shape and atoms relaxed, in the same magnetic order, the pressure changes by +1.25 and −1.16 GPa, which is a bulk modulus of 60.2 GPa. Each 1% of volume changes a by 0.29% and c by 0.42%.", "The integral of the spin density's size, which is 0.18 μB per atom, changes by −1.61% when squeezed and by +1.35% when stretched, so d ln m/d ln V is 0.74. The net moment changes by −0.016 and +0.013 μB per formula unit.", "The remaining notes are on the crystal's structure and ground state.", "The magnetic order is undecided, since a rougher run with opposed spins, which are slight within the atomic spheres, ended near or below parallel spins and wasn't followed up. DFT often gives a metal weak moments that the real one lacks, so this one's may not be real."]}, "run_times": {"this_property": ["r²SCAN relaxation in a fixed cell, 7 runs (16 atoms, 200 k-points, spin-polarised): from 43 s (1 step) to 1.9 min (3 steps) on 16 vCPUs (Intel Xeon), summing to 8.8 min."]}}